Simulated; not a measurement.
{"formula": "Ca2Pt7Al12", "space_group": "P-6", "property": "Bader charges", "method": {"name": "r²SCAN, with Bader's analysis of the density", "program": "our DFT code", "known_error": "In our tests on over 100 crystals, our DFT code's and VASP's mean charges of an element differed by 0.01 e in the median, and by about 0.3 e at most, in perchlorates, where our DFT code's match a calculation with all the electrons."}, "notes": ["Sites are numbered by element in the order of the structure's list, and are given only where an element's atoms differ by 0.05 e or more.", "A Bader charge is not an oxidation state: in a salt it's usually smaller, and in an alloy it also counts how the atoms share the space.", "Our own script averages the atoms' charges, and gives any maximum of the density on a bond between two like atoms of a non-metal or metalloid to those atoms.", "Electrons between the atoms, as in an electride, count as an atom's unless the density has a maximum there.", "The values leave out spin–orbit coupling."], "values": {"mean_charges_e": {"Ca": 1.43, "Pt": -3.63, "Al": 1.88}, "charges_of_unlike_sites_e": {"Pt1": -3.23, "Pt2": -3.4, "Pt3": -4.0, "Al1": 1.78, "Al2": 1.99, "Al3": 1.88, "Al4": 1.88}, "mean_basin_volumes_Å3": {"Ca": 13.6, "Pt": 34.7, "Al": 7.0}}, "structure": {"cell": {"a": 9.948, "c": 4.131}, "sites": [["Ca", "1a", 0, 0, 0], ["Ca", "1d", "1/3", "2/3", 0.5], ["Pt", "1e", "2/3", "1/3", 0], ["Pt", "3j", 0.0281, 0.452, 0], ["Pt", "3k", 0.2461, 0.2333, 0.5], ["Al", "3j", 0.143, 0.7537, 0], ["Al", "3j", 0.376, 0.2006, 0], ["Al", "3k", 0.0211, 0.2814, 0.5], ["Al", "3k", 0.5371, 0.415, 0.5]], "relaxed_in": "r²SCAN", "starting_structure": "a calculated one from the Alexandria database"}, "ground_state": {"method": "r²SCAN", "program": "our DFT code", "energy_above_hull_meV_per_atom": 14, "magnetic_order": "none"}, "run_times": {"this_property": ["Our DFT code, r²SCAN single point with Bader charges (21 atoms, 300 k-points): 30 s on 16 vCPUs (AMD EPYC)."]}}